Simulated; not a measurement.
{"formula": "CaAs2P", "space_group": "P-1", "property": "optical response and colour of a metal", "method": {"name": "r²SCAN", "program": "dft", "known_error": "In our tests on 21 metals, its reflectance near 633 nm missed the measured one by 4 percentage points in the median, but by 19 to 28 in copper, TiN and AuAl₂, and in an earlier test by 38 in VN."}, "notes": ["The spectrum is that of independent particles, without local fields or spin–orbit coupling. The free electrons' damping isn't calculated, but taken as 0.1 eV. The transitions between bands are smeared by 0.1 eV, and their lifetimes, which would smooth peaks and dips, are left out.", "A reflectance is a flat surface's at normal incidence, and the colour is that of its mirror reflection in daylight. They and ε are means over polarisations. The film is free-standing and has that mean ε, and the sunlight is AM1.5G. The sphere is far smaller than the wavelength, and a value for a range is a mean over photon energy."], "caution": "The crystal's structure or ground state is in some doubt; see the notes after the results.", "values": {"unscreened_plasma_energy_of_free_electrons_eV": null, "polarisation_of_plasmon_and_onset": "none, as they are those of the mean ε", "lowest_plasmon_eV": null, "interband_onset_eV": null, "reflectance_percent": {"450 nm": 41, "550 nm": 39, "633 nm": 37, "650 nm": 37}, "permittivity_at_633_nm": {"ε1": 15, "ε2": 7.5}, "interband_ε2": {"0.5 eV": 0.95, "0.75 eV": 0.71, "1 eV": 0.73, "1.25 eV": 1.3, "1.5 eV": 6.4, "2 eV": 7.5, "3 eV": 13, "5 eV": 12}, "colour_CIELAB": {"L*": 68, "a*": -1, "b*": -3, "C*": 4}, "sunlight_absorbed_by_an_opaque_piece_percent": 62, "daylight_through_a_10_nm_film_percent": 37, "width_of_hyperbolic_range_eV": 0.0, "absorption_of_a_small_sphere_in_water_um2_per_um3": {"400 to 700 nm": 6.4, "700 to 1350 nm": 1.3}, "mean_interband_ε2_from_800_to_2500_nm": 1.7}, "structure": {"cell": {"a": 5.846, "b": 5.788, "c": 5.871, "alpha": 80.14, "beta": 69.26, "gamma": 75.82}, "sites": [["Ca", "2i", 0.1449, 0.1865, 0.1474], ["As", "2i", 0.2845, 0.1018, 0.6062], ["As", "2i", 0.3151, 0.6414, 0.1113], ["P", "2i", 0.3049, 0.5022, 0.5103]], "relaxed_in": "r²SCAN", "starting_structure": "a calculated one, made by putting other elements into a structure from the Materials Project or the Crystallography Open Database and relaxing it with the learned potential PET-OMat"}, "ground_state": {"method": "r²SCAN", "program": "dft", "energy_above_hull_meV_per_atom": 5, "magnetic_order": "none"}, "notes_on_the_results": {"notes": ["In this method it is a semimetal, whose few free carriers depend on how the Fermi level is smeared. Their plasma energy comes out about 0.3 eV (0.4 at 36° from c, 0.3 at 44° from a and 0.2 at 33° from b), which is too rough to count as a value, and the plasmon gets none either.", "Up to 8 eV, the mean ε₂ of the transitions between bands has a local peak of 15 at 3.8 eV. It is already over 1 at 0.3 eV, the lowest energy that is looked at, so no onset is given. But it falls under 1 higher up. Counting only energies below 5 eV, it stays there longest from 0.48 eV, and that stretch ends at 1.21 eV.", "At 633 nm, depending on the polarisation, the reflectance runs from 32 to 42%, a contrast of 10 points.", "The absorption of a small sphere of it in water has no strong, clear peak between 0.5 and 5 eV, but rises to 43 μm² per μm³ by 5 eV. The sphere's plasmon needs ε₁ near −3.5 and a small ε₂.", "From 4.13 eV to 5.67 eV, ε₁ is negative for one polarisation and positive for another. But to count as hyperbolic it has to be larger in size than ε₂ in both, and no such range is 0.05 eV wide. Within that stretch it comes nearest at 4.85 eV, where ε is −2.5 + 12i at 48° from b and 2.6 + 13i at 35° from c.", "The remaining notes are on the crystal's structure and ground state.", "The ground state's bands, in r²SCAN, touch or overlap only slightly, and that functional can close a real gap."]}, "run_times": {"this_property": ["r²SCAN single point with independent-particle optics (8 atoms, 180 k-points, 45-point k-mesh for the optics, 106 bands, k·p interpolation between the k-points): 66 s on 4 vCPUs (AMD EPYC)."]}}